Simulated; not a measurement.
{"formula": "MgRhSn2", "space_group": "Cmcm", "property": "Bader charges", "method": {"name": "r²SCAN, with Bader's analysis of the density", "program": "our DFT code", "known_error": "In our tests on over 100 crystals, our DFT code's and VASP's mean charges of an element differed by 0.01 e in the median, and by about 0.3 e at most, in perchlorates, where our DFT code's match a calculation with all the electrons."}, "notes": ["A Bader charge is not an oxidation state: in a salt it's usually smaller, and in an alloy it also counts how the atoms share the space.", "Our own script averages the atoms' charges, and gives any maximum of the density on a bond between two like atoms of a non-metal or metalloid to those atoms.", "Electrons between the atoms, as in an electride, count as an atom's unless the density has a maximum there.", "The values leave out spin–orbit coupling."], "structure": {"cell": {"a": 4.045, "b": 9.867, "c": 8.151}, "sites": [["Mg", "4c", 0, 0.067, 0.25], ["Rh", "4c", 0, 0.7828, 0.25], ["Sn", "8f", 0, 0.3571, 0.0462]], "relaxed_in": "r²SCAN", "starting_structure": "a calculated one from the Alexandria database"}, "values": {"mean_charges_e": {"Mg": 1.56, "Rh": -1.52, "Sn": -0.02}, "mean_basin_volumes_Å3": {"Mg": 7.2, "Rh": 25.3, "Sn": 24.4}}, "ground_state": {"method": "r²SCAN", "program": "our DFT code", "energy_above_hull_meV_per_atom": 0, "magnetic_order": "none"}, "run_times": {"this_property": ["Our DFT code, r²SCAN single point with Bader charges (8 atoms, 576 k-points): 32 s on 4 vCPUs (AMD EPYC)."]}}